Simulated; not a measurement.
{"formula": "ScZrSi", "space_group": "P-62m", "property": "plasma frequency and Fermi velocity", "method": {"name": "r²SCAN", "program": "The DFT code and BoltzTraP2 26.3.1", "known_error": "In our tests on 28 metals, its plasma frequencies missed the measured ones by 13% in the median and were mostly too high, most of all in the magnets Fe and FeSn, at 1.7 and 2.6 times the measured."}, "notes": ["BoltzTraP2 interpolated the bands from 117 irreducible k-points. The sums over the Fermi surface are at 300 K, without spin–orbit coupling, averaged over magnetic domains. The plasma frequency is Drude's, unscreened. All electrons are taken to have one mean free path λ, which isn't calculated. Correlations that make electrons heavier are left out.", "These are the figures of the magnetic order that is given, and can change much with that order."], "caution": "The crystal's structure or ground state is in some doubt; see the notes after the results.", "structure": {"cell": {"a": 7.342, "c": 3.796}, "sites": [["Sc", "3f", 0.2594, 0, 0], ["Zr", "3g", 0.5945, 0, 0.5], ["Si", "1b", 0, 0, 0.5], ["Si", "2c", "1/3", "2/3", 0]], "relaxed_in": "r²SCAN", "starting_structure": "a calculated one from the Alexandria database"}, "values": {"plasma_frequency_eV": 1.51, "rms_fermi_velocity_1e5_m_per_s": 1.48, "resistivity_times_mean_free_path_1e-16_ohm_m2": 34.4, "lowest_plasma_frequency_eV": 1.36, "highest_plasma_frequency_eV": 1.57, "resistivity_times_mean_free_path_along_best_axis_1e-16_ohm_m2": 30.9, "resistivity_times_mean_free_path_along_worst_axis_1e-16_ohm_m2": 44.7}, "ground_state": {"method": "r²SCAN", "program": "dft", "energy_above_hull_meV_per_atom": 62, "magnetic_order": "antiferromagnetic"}, "notes_on_the_results": {"notes": ["The plasma frequency is 1.57 eV in the ab plane and 1.36 along c, with a root mean square of 1.51. On their own k-mesh, these sums have 0.78 states per eV and atom at the Fermi level.", "The resistivity times λ is 30.9 × 10⁻¹⁶ Ω m² in the ab plane and 44.7 along c, with a harmonic mean of 34.4.", "The remaining notes are on the crystal's structure and ground state.", "DFT often gives a metal weak moments that the real one lacks, so this one's may not be real."]}, "run_times": {"this_property": ["r²SCAN single point with band energies, 3 runs (18 atoms, 7×7×7 k-mesh, spin-polarised): from 69 s (bands at 51 k-points) to 2.7 min (bands at 320 k-points) on 16 vCPUs (AMD EPYC), summing to 5.5 min.", "BoltzTraP2, band interpolation and Boltzmann transport, 2 runs (18 atoms, 24 bands): 6 s (51 irreducible k-points) and 8 s (117 irreducible k-points) on 4 vCPUs (AMD EPYC).", "Together these used 89 vCPU-minutes."]}}